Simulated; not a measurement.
{"formula": "PrFeSi2", "space_group": "Cmcm", "property": "orbital make-up of the electronic states", "method": {"name": "r²SCAN, with Löwdin's projections of the states", "program": "our DFT code", "known_error": "In our tests on 61 crystals, our DFT code and VASP agreed within 0.05 eV on a centre and 1 point on a share nine times in ten, but another choice of orbitals often changes a share by 10 to 60% of itself, and typically moves a centre by 0.1 eV, or by 0.3 for an early metal's d and 0.7 for a metal's p."}, "notes": ["Our DFT code projects the states on free atoms' orbitals, made orthogonal by Löwdin's method, and our own script averages over energy, so counts and shares are approximate.", "A shell's centre is the mean energy of the middle 80% of its filled states, over all its element's atoms, and its marks are the means around their 10% and 90% points. Its count includes its share of the bonds, so a formally empty shell has one too.", "Energies are from the Fermi level, and states are counted down to −12 eV, or −17 for Pr 5d and Si 3p. A shell may have gaps between its marks, so its centre is a mean and needn't be a level. Weight in a distant band can pull a mark far out, and the centre too.", "Densities of states are of both spins, and are converged to about 5%, except beside narrow peaks and in dips. Those at the Fermi level are averaged over about 0.1 eV, so beside a steep edge they take in its tail.", "The rest of the states lies in shells that aren't named, such as most elements' outer s, or in no orbital, as between the atoms. Most metals' empty p shells aren't projected on, so their neighbours' counts and shares take in part of that weight.", "The d shell of Pr is wide enough to take in part of the neighbours' states, so its weight in the filled states and at the Fermi level can be too high.", "The remaining notes are on the crystal's structure and ground state.", "Pr is calculated as trivalent, with its 4f electrons held in the core, so their moment and levels are left out. Its PAW file is pslibrary's, regenerated with an added f projector that was set by agreement with VASP.", "r²SCAN can give a metal moments that are too large, or that the real one lacks, and can choose the wrong order."], "caution": "The crystal's structure or ground state is in some doubt; see the notes after the results.", "structure": {"cell": {"a": 4.156, "b": 17.133, "c": 4.057}, "sites": [["Pr", "4c", 0, 0.1042, 0.25], ["Fe", "4c", 0, 0.7496, 0.25], ["Si", "4c", 0, 0.3172, 0.25], ["Si", "4c", 0, 0.4632, 0.25]], "relaxed_in": "r²SCAN", "starting_structure": "a measured one from the Crystallography Open Database"}, "values": {"filled_shells": {"Pr 5d": {"electrons_per_atom": 2.4, "centre_eV": -2.65, "lower_mark_eV": -7.9, "upper_mark_eV": -0.5}, "Fe 3d": {"electrons_per_atom": 6.8, "centre_eV": -2.36, "lower_mark_eV": -4.1, "upper_mark_eV": -0.6}, "Si 3p": {"electrons_per_atom": 2.9, "centre_eV": -3.48, "lower_mark_eV": -6.9, "upper_mark_eV": -1.3}}, "states_at_the_fermi_level_per_eV_per_atom": 0.38, "mean_states_per_eV_per_atom_in_ranges_from_the_fermi_level": {"−1.5 to 0 eV": 0.67, "−0.3 to 0 eV": 0.42, "0 to 0.3 eV": 0.46, "0 to 1.5 eV": 0.53}, "shares_at_the_fermi_level_percent": {"Fe 3d": 51, "Pr 5d": 23, "Si 3p": 16, "the rest": 11}, "states_at_the_fermi_level_per_eV_per_atom_of_its_element": {"Pr 5d": 0.35, "Fe 3d": 0.78, "Si 3p": 0.12}}, "ground_state": {"method": "r²SCAN", "program": "our DFT code", "energy_above_hull_meV_per_atom": 0, "magnetic_order_without_4f_moments": "antiferromagnetic"}, "notes_on_the_results": {"notes": ["Within 1.5 eV of the Fermi level the density of states, per eV and atom and averaged over about 0.1 eV, is highest (0.89) at −0.65 eV. Within 1.5 eV of the Fermi level it is lowest (0.38) at −0.05 eV.", "The remaining notes are on the crystal's structure and ground state.", "In its magnetic order, a distortion strains the crystal by up to 0.8%, which is averaged out in the structure that is given."]}, "run_times": {"this_property": ["Our DFT code, r²SCAN single point with density of states (16 atoms, 144 k-points, 1,152-point k-mesh for the density of states, spin-polarised): 9.8 min on 16 vCPUs (AMD EPYC)."]}}